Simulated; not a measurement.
{"formula": "La2NiRh2", "space_group": "Cmce", "property": "surface energy and work function", "of": {"face": "(0 1 0)", "termination": "La, with Rh at 0.58 Å beneath it as cut"}, "method": {"name": "r²SCAN on a slab", "program": "dft", "known_error": "In our r²SCAN tests, work functions were 0.2 eV too low on average and up to 0.7 (37 faces of 16 crystals), and five elements' mean surface energies within 21% of measurement; compounds' are untested."}, "notes": ["The slab has no spin, so any moment that Ni would take up at the face is left out.", "The surface stress is rough: in our test on one face of a metal, it went from 0.8 to 1.9 N/m with the mesh and the thickness.", "The cut breaks 18.3 La–Rh (2.94 Å), 9.1 La–La (3.68 Å) and 9.1 La–Ni (3.31 Å) bonds per nm², for the two new faces together.", "The slab is bare and stoichiometric. A learned potential (PET-OMat) chose its cut and starting positions, from which r²SCAN relaxed it. A reconstruction may have been missed, and no other thickness was tried."], "values": {"surface_energy_J_per_m2": 1.15, "work_function_eV": 2.61, "tensile_surface_stress_averaged_over_directions_N_per_m": 1.0, "outer_atoms_move_out_from_slab_middle_A": {"La": -0.01}}, "structure": {"cell": {"a": 5.764, "b": 9.436, "c": 7.588}, "sites": [["La", "8f", 0, 0.159, 0.4], ["Ni", "4a", 0, 0, 0], ["Rh", "8e", 0.25, 0.4023, 0.25]], "relaxed_in": "r²SCAN", "starting_structure": "a calculated one, made by putting other elements into a structure from the Materials Project or the Crystallography Open Database and relaxing it with the learned potential PET-OMat", "slab": {"atoms": 30, "thickness_A": 14.2, "surface_cell": {"a": 5.76, "b": 7.59, "gamma": 90.0}}}, "ground_state": {"method": "r²SCAN", "program": "dft", "energy_above_hull_meV_per_atom": 53, "magnetic_order": "none"}, "run_times": {"this_property": ["The learned potential PET-OMat, first guess at the structure, which DFT may not use (10 atoms): 14 s on 4 vCPUs (AMD EPYC).", "The learned potential PET-OMat, screening and relaxations of candidate slabs, 4 runs (at most 112 atoms): from 42 s (1 face) to 3.5 min (13 faces) on 16 vCPUs (AMD EPYC), summing to 6.0 min.", "r²SCAN relaxation in a fixed cell, 6 runs (cell with vacuum): from 44 s (30 atoms, 35 k-points, 6 steps) to 8.2 min (60 atoms, 21 k-points, 10 steps) on 16 vCPUs, summing to 21 min.", "r²SCAN single point, 12 runs: from 19 s (10 atoms, 900 k-points) to 4.8 min (60 atoms, 40 k-points, cell with vacuum) on 16 vCPUs, summing to 21 min.", "Together these used 13 vCPU-hours.", "These runs were for 6 cuts of its faces together."]}}